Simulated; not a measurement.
{"formula": "Ba3Cu2Zn4", "space_group": "P-6m2", "property": "optical response and colour of a metal", "method": {"name": "r²SCAN", "program": "dft", "known_error": "In our tests on 21 metals, its reflectance near 633 nm missed the measured one by 4 percentage points in the median, but by 19 to 28 in copper, TiN and AuAl₂, and in an earlier test by 38 in VN."}, "notes": ["The spectrum is that of independent particles, without local fields or spin–orbit coupling. The free electrons' damping isn't calculated, but taken as 0.1 eV. The transitions between bands are smeared by 0.1 eV, and their lifetimes, which would smooth peaks and dips, are left out.", "A reflectance is a flat surface's at normal incidence, and the colour is that of its mirror reflection in daylight. They and ε are means over polarisations. The film is free-standing and has that mean ε, and the sunlight is AM1.5G. The sphere is far smaller than the wavelength, and a value for a range is a mean over photon energy.", "r²SCAN puts the filled d bands of Cu too high, so any transitions from them begin too low, in a true metal by some tenths of an eV.", "The lowest plasmon is taken as the first energy at which ε₁ rises through zero with an ε₂ under 2, or under 5 if that zero is sharp. The strongest peak of energy loss can lie far higher. Over 8 eV ε₁ often grazes zero, so the plasmon can be many eV wide, and another zero could have counted. Its energy hasn't been tested against measurement."], "values": {"unscreened_plasma_energy_of_free_electrons_eV": 3.76, "least_unscreened_plasma_energy_over_polarisations_eV": 2.82, "polarisation_of_plasmon_and_onset": "across c", "lowest_plasmon_eV": 9.18, "interband_onset_eV": null, "reflectance_percent": {"450 nm": 54, "550 nm": 63, "633 nm": 69, "650 nm": 70}, "permittivity_at_633_nm": {"ε1": -11, "ε2": 10}, "interband_ε2": {"0.5 eV": 74, "0.75 eV": 46, "1 eV": 36, "1.25 eV": 26, "1.5 eV": 18, "2 eV": 9.3, "3 eV": 4.4, "5 eV": 3.7}, "plasmonic_quality_−ε1/ε2_at_633_nm": 1.1, "colour_CIELAB": {"L*": 84, "a*": 0, "b*": 8, "C*": 8}, "sunlight_absorbed_by_an_opaque_piece_percent": 33, "daylight_through_a_10_nm_film_percent": 43, "width_of_hyperbolic_range_eV": 0.0, "absorption_of_a_small_sphere_in_water_um2_per_um3": {"400 to 700 nm": 34, "700 to 1350 nm": 5.5}, "mean_interband_ε2_from_800_to_2500_nm": 37}, "structure": {"cell": {"a": 4.504, "c": 27.669}, "sites": [["Ba", "2g", 0, 0, 0.0771], ["Ba", "2g", 0, 0, 0.2502], ["Ba", "2g", 0, 0, 0.4146], ["Cu", "1c", "1/3", "2/3", 0], ["Cu", "1e", "2/3", "1/3", 0], ["Cu", "2h", "1/3", "2/3", 0.3323], ["Zn", "1d", "1/3", "2/3", 0.5], ["Zn", "1f", "2/3", "1/3", 0.5], ["Zn", "2h", "1/3", "2/3", 0.1642], ["Zn", "2i", "2/3", "1/3", 0.1644], ["Zn", "2i", "2/3", "1/3", 0.3324]], "relaxed_in": "r²SCAN", "starting_structure": "a calculated one from the Alexandria database"}, "ground_state": {"method": "r²SCAN", "program": "dft", "energy_above_hull_meV_per_atom": 52, "magnetic_order": "none"}, "notes_on_the_results": {"notes": ["The free electrons' plasma energy is 3.76 eV (4.2 across c and 2.8 along c). The plasmon is given for light polarised across c, where the crystal conducts best. With the transitions between bands, the lowest plasmon lies at 9.18 eV, where that polarisation's ε₁ rises through zero and ε₂, with the free electrons' part, is 1.0. By axis, the lowest plasmons are: none under 8 eV across c and 4.44 eV (a zero at 2.67 eV is too damped) along c.", "Up to 8 eV, the mean ε₂ of the transitions between bands has local peaks of 5.4 at 3.3 eV and 3.9 at 5.2 eV. For light polarised across c, the ε₂ of the transitions between bands is already over 1 at 0.3 eV, the lowest energy that is looked at, so no onset is given. A clear window, in which it stays under 1 just above the plasmon, is looked for only where the plasmon lies under 5 eV.", "At 633 nm, depending on the polarisation, it reflects 72% across c and 64% along c, a contrast of 8 points.", "The absorption of a small sphere of it in water has no strong, clear peak between 0.5 and 5 eV, but rises to 101 μm² per μm³ by 5 eV. The sphere's plasmon needs ε₁ near −3.5 and a small ε₂.", "From 4.44 eV to 5.31 eV, ε₁ is negative for one polarisation and positive for another, and that is the widest of several such stretches. But to count as hyperbolic it has to be larger in size than ε₂ in both, and no such range is 0.05 eV wide. Within that stretch it comes nearest at 4.76 eV, where ε is −1.8 + 2.8i across c and 2.3 + 3.8i along c."]}, "run_times": {"this_property": ["r²SCAN single point with independent-particle optics (18 atoms, 200 k-points, 281 bands, k·p interpolation between the k-points): 5.7 min on 4 vCPUs (Intel Xeon)."]}}